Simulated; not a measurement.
{"formula": "Hf3Mn8Ga", "space_group": "P3m1", "property": "orbital make-up of the electronic states", "method": {"name": "r²SCAN, with Löwdin's projections of the states", "program": "our DFT code", "known_error": "In our tests on 61 crystals, our DFT code and VASP agreed within 0.05 eV on a centre and 1 point on a share nine times in ten, but another choice of orbitals often changes a share by 10 to 60% of itself, and typically moves a centre by 0.1 eV, or by 0.3 for an early metal's d and 0.7 for a metal's p."}, "notes": ["Our DFT code projects the states on free atoms' orbitals, made orthogonal by Löwdin's method, and our own script averages over energy, so counts and shares are approximate.", "A shell's centre is the mean energy of the middle 80% of its filled states, over all its element's atoms, and its marks are the means around their 10% and 90% points. Its count includes its share of the bonds, so a formally empty shell has one too.", "Energies are from the Fermi level, and states are counted down to −12 eV, or −17 for Hf 5d, Ga 4s and Ga 4p. A shell may have gaps between its marks, so its centre is a mean and needn't be a level. Weight in a distant band can pull a mark far out, and the centre too.", "Densities of states are of both spins, and are converged to about 5%, except beside narrow peaks and in dips. Those at the Fermi level are averaged over about 0.1 eV, so beside a steep edge they take in its tail.", "The rest of the states lies in shells that aren't named, such as most elements' outer s, or in no orbital, as between the atoms. Most metals' empty p shells aren't projected on, so their neighbours' counts and shares take in part of that weight.", "These states are calculated without spin–orbit coupling, which would split Hf 5d.", "The remaining notes are on the crystal's structure and ground state.", "A non-collinear magnetic order, of which none was calculated, may be lower.", "r²SCAN can give a metal moments that are too large, or that the real one lacks, and can choose the wrong order.", "r²SCAN's large moments on Mn made several metals' volumes over 5% too large in our tests."], "caution": "The crystal's structure or ground state is in some doubt; see the notes after the results.", "values": {"filled_shells": {"Hf 5d": {"electrons_per_atom": 3.2, "centre_eV": -2.04, "lower_mark_eV": -4.5, "upper_mark_eV": -0.3}, "Mn 3d": {"electrons_per_atom": 5.7, "centre_eV": -2.72, "lower_mark_eV": -4.1, "upper_mark_eV": -0.8}, "Ga 4s": {"electrons_per_atom": 1.3, "centre_eV": -6.88, "lower_mark_eV": -8.5, "upper_mark_eV": -2.4}, "Ga 4p": {"electrons_per_atom": 2.8, "centre_eV": -3.17, "lower_mark_eV": -5.7, "upper_mark_eV": -0.8}}, "states_at_the_fermi_level_per_eV_per_atom": 0.62, "mean_states_per_eV_per_atom_in_ranges_from_the_fermi_level": {"−1.5 to 0 eV": 0.91, "−0.3 to 0 eV": 0.86, "0 to 0.3 eV": 0.61, "0 to 1.5 eV": 0.96}, "shares_at_the_fermi_level_percent": {"Mn 3d": 57, "Hf 5d": 24, "Ga 4p": 3, "the rest": 15}, "states_at_the_fermi_level_per_eV_per_atom_of_its_element": {"Hf 5d": 0.6, "Mn 3d": 0.53, "Ga 4s": 0.021, "Ga 4p": 0.2}}, "structure": {"cell": {"a": 5.107, "c": 8.118}, "sites": [["Hf", "1a", 0, 0, 0], ["Hf", "1a", 0, 0, 0.3651], ["Hf", "1b", "1/3", "2/3", 0.516], ["Mn", "1c", "2/3", "1/3", 0.4342], ["Mn", "1c", "2/3", "1/3", 0.9355], ["Mn", "3d", 0.4953, 0.5047, 0.1864], ["Mn", "3d", 0.8381, 0.1619, 0.688], ["Ga", "1b", "1/3", "2/3", 0.8793]], "relaxed_in": "r²SCAN", "starting_structure": "a calculated one, made by putting other elements into a structure from the Materials Project or the Crystallography Open Database and relaxing it with the learned potential PET-OMat"}, "ground_state": {"method": "r²SCAN", "program": "our DFT code", "energy_above_hull_meV_per_atom": 60, "magnetic_order": "antiferromagnetic"}, "notes_on_the_results": {"notes": ["Within 1.5 eV of the Fermi level the density of states, per eV and atom and averaged over about 0.1 eV, is highest (1.28) at +1.25 eV. Within 1.5 eV of the Fermi level it is lowest (0.60) at +0.05 eV.", "The remaining notes are on the crystal's structure and ground state.", "In its magnetic order, a distortion strains the crystal by up to 1.5% and shifts atoms by up to 0.07 Å, which is averaged out in the structure that is given."]}, "run_times": {"this_property": ["Our DFT code, r²SCAN single point with density of states (24 atoms, 140 k-points, 832-point k-mesh for the density of states, spin-polarised): 7.5 min on 16 vCPUs (AMD EPYC)."]}}